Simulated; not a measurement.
{"formula": "LaSiP3", "space_group": "P2_1/c", "property": "doping limits", "method": {"name": "r²SCAN supercells of the charged native defects, at one k-point, corrected for their size, and set against HSE06's band edges", "program": "VASP 6.6.1, with our DFT code for the band edges and the permittivity, and pydefect 0.10.1 for the correction", "known_error": "Where two crystals' limits differed by 0.75 eV or more, the one with the lower value had reached the higher measured carrier density in 26 of 26 p-type pairs, mostly against three oxides, and 36 of 47 n-type ones, and in wide gaps the limits can be too hopeful by 0.7 eV or more."}, "notes": ["The limits are from vacancies of La, Si and P; interstitial La, Si and P; the antisites La on Si, La on P, Si on La, Si on P, P on La and P on Si. Net charges are in brackets, with any spin. The elements' usual charges are no guide here, so each is taken with its electrons paired at growing charges of both signs, up to one that is too great for it, and beyond 4 only as far as its ions' full charges lead. One that involves only La keeps its usual charge, though. Unpaired electrons are tried where one of those states has a level for them. A listed state needn't be the defect's stable one anywhere in the gap, and at a high charge may include carriers that the host traps beside it. A defect that rebuilds its bonds in a way that wasn't calculated may cost less, which would make a limit too hopeful. The supercell has 80 atoms, and its images lie 11.4 Å apart. There, at one mean-value k-point, away from Γ, VASP relaxed 213 defect structures with PBEsol, and then, with r²SCAN, each defect's best at each charge that it held. A relaxation stops, often at its first step in the second functional, once it is predicted to gain under 4 meV more in the first or 8 meV in the second, and that gain is counted. One that runs out of steps may have up to 50 meV left. The size correction (after Kumagai and Oba) uses a static permittivity of 17.0 to 19.3 by axis.", "A limit is the Fermi level at which the first of these native defects costs nothing, and says nothing of whether a dopant dissolves or is shallow."], "structure": {"cell": {"a": 4.359, "b": 12.88, "c": 7.904, "beta": 93.62}, "sites": [["La", "4e", 0.1724, 0.1876, 0.0402], ["Si", "4e", 0.4724, 0.5542, 0.82], ["P", "4e", 0.1601, 0.058, 0.4555], ["P", "4e", 0.3213, 0.7099, 0.7429], ["P", "4e", 0.3321, 0.526, 0.3986]], "relaxed_in": "r²SCAN", "starting_structure": "a calculated one from the Open Quantum Materials Database"}, "values": {"host_band_gap_eV": 1.27, "p_type_limit_above_valence_band_eV": -0.45, "n_type_limit_below_conduction_band_eV": -0.5, "growth_for_these_limits": "the best for each doping"}, "ground_state": {"method": "r²SCAN", "program": "our DFT code", "energy_above_hull_meV_per_atom": 5, "magnetic_order": "none"}, "notes_on_the_results": {"notes": ["Aligned by the mean electrostatic potential, HSE06's valence-band top lies 0.26 eV below r²SCAN's, and its conduction-band bottom 0.04 eV above r²SCAN's, whose gap is 0.97 eV with the supercell's settings. The chemical potentials are bounded by the crystal's competing phases, calculated in our DFT code with r²SCAN at 0 K. Any lower form of its own formula is ignored.", "p-type limit: −0.45 eV, counted from the valence-band top into the gap, and so inside the band. Only with the Fermi level there would P on Si (+) cost nothing. This is in the growth that favours p-type doping most, with chemical potentials, counted from the elements at 0 K, of −3.31 eV for La, −0.03 eV for Si and −0.34 eV for P, in equilibrium with solid LaP from the Materials Project and solid SiP from the Materials Project.", "In that growth, with the Fermi level at the valence-band top, the formation energies, in the order in which the donors would pin it, are 0.45 eV for P on Si (+), 1.36 eV for interstitial P (3+), 2.02 eV for interstitial Si (4+), 1.02 eV for interstitial Si (2+), 2.13 eV for La on P (4+), 2.01 eV for La on P (3+, spin 1/2), 2.12 eV for interstitial Si (3+, spin 1/2), 1.42 eV for interstitial P (2+, spin 1/2), 2.20 eV for La on Si (3+), 0.78 eV for Si on P (+), 2.72 eV for interstitial La (3+), 1.88 eV for the Si vacancy (2+), 0.99 eV for the P vacancy (+), 2.23 eV for La on P (2+), 3.34 eV for Si on P (3+), 1.13 eV for interstitial P (+), 2.59 eV for Si on P (2+, spin 1/2), 3.11 eV for P on La (2+), 1.64 eV for Si on La (+), 3.29 eV for interstitial La (2+, spin 1/2), 1.72 eV for interstitial Si (+, spin 1/2), 1.89 eV for La on P (+, spin 1/2), 1.98 eV for the Si vacancy (+, spin 1/2), 2.28 eV for La on Si (+) and 2.78 eV for P on La (+, spin 1/2). Where a defect costs more at a greater charge, by these energies it never takes that charge with the Fermi level in the gap. P on Si (+) has 4 P at 2.12 to 2.24 Å, where Si had 4 P at 2.19 to 2.31 Å.", "n-type limit: −0.50 eV, counted from the conduction-band bottom into the gap, and so inside the band. Only with the Fermi level there would the La vacancy (3−), Si on P (−) and the Si vacancy (4−) cost nothing. This is in the growth that favours n-type doping most, with chemical potentials, counted from the elements at 0 K, of −3.42 eV for La, −0.25 eV for Si and −0.23 eV for P, in equilibrium with solid LaP from the Materials Project.", "In that growth, with the Fermi level at the conduction-band bottom, the formation energies, in the order in which the acceptors would pin it, are 1.51 eV for the La vacancy (3−), 0.50 eV for Si on P (−), 2.02 eV for the Si vacancy (4−), 1.59 eV for the P vacancy (3−), 1.84 eV for the Si vacancy (3−, spin 1/2), 3.18 eV for P on Si (5−), 2.64 eV for P on Si (4−, spin 1/2), 2.12 eV for P on Si (3−), 1.49 eV for interstitial Si (2−), 1.54 eV for the P vacancy (2−, spin 1/2), 3.23 eV for P on La (4−), 3.61 eV for interstitial Si (4−), 0.91 eV for P on Si (−), 1.85 eV for P on La (2−), 2.93 eV for P on La (3−, spin 1/2), 3.00 eV for interstitial Si (3−, spin 1/2), 2.05 eV for the Si vacancy (2−), 2.10 eV for the La vacancy (2−, spin 1/2), 1.05 eV for interstitial P (−), 1.12 eV for the P vacancy (−), 2.24 eV for P on Si (2−, spin 1/2), 4.77 eV for La on P (3−, spin 1/2), 1.65 eV for the Si vacancy (−, spin 1/2), 7.15 eV for La on P (4−), 2.06 eV for Si on La (−), 2.22 eV for La on Si (−), 4.52 eV for La on P (2−, spin 1), 2.32 eV for P on La (−, spin 1/2), 2.42 eV for interstitial Si (−, spin 1/2) and 4.23 eV for La on P (−, spin 1/2). Where a defect costs more at a greater charge, by these energies it never takes that charge with the Fermi level in the gap. Around the La vacancy (3−), its 8 nearest P (at first 3.01 to 3.34 Å away) move by up to 0.2 Å outwards.", "The Si vacancy (4+), the Si vacancy (3+), the P vacancy (3+), the P vacancy (2+), La on Si (2+), La on P (6+), La on P (5+), Si on La (3+), Si on La (2+), Si on P (5+), Si on P (4+), P on La (4+), P on La (3+), P on Si (3+) and P on Si (2+) are left out, since each doesn't hold that charge here, and takes electrons from the valence band or from distant atoms. Interstitial P (3−), interstitial P (2−), La on Si (3−), La on Si (2−), Si on La (3−), Si on La (2−), Si on P (3−), Si on P (2−), P on La (6−), P on La (5−), P on Si (7−) and P on Si (6−) are left out, since each doesn't hold that charge here, and gives electrons to the conduction band or to distant atoms. Whether a defect holds a charge was tested only in PBEsol or r²SCAN, so a state that is left out might be held with the Fermi level between r²SCAN's band edge and HSE06's. The p-type limit lies beyond r²SCAN's own band edge, so such a state could pin the Fermi level sooner. A hole or an electron in a wide orbital that is made of a band's own states is taken to move with that band's edge from r²SCAN to HSE06. The formation energies above include that change, which is 0.26 eV for interstitial P (2+, spin 1/2), 0.53 eV for Si on P (3+), 0.53 eV for P on La (2+), 0.26 eV for P on La (+, spin 1/2), 0.26 eV for the La vacancy (2−, spin 1/2), 0.07 eV for interstitial Si (4−), 0.26 eV for interstitial Si (−, spin 1/2), 0.04 eV for interstitial Si (3−, spin 1/2), 0.04 eV for La on P (3−, spin 1/2) and 0.07 eV for P on Si (5−).", "The remaining notes are on the crystal's structure and ground state.", "The crystal lies 5 meV per atom above another structure of this formula, one from the Materials Project in space group Pna2_1.", "At its size, the gap in r²SCAN is typically 20 to 40% too narrow, by our tests, and can be under half the real one."]}, "run_times": {"this_property": ["Our DFT code, r²SCAN single point (20 atoms, 24 k-points): 12 s on 4 vCPUs (AMD EPYC).", "Our DFT code, HSE06 single point with band energies (20 atoms, 54 k-points, bands at 5 k-points): 4.9 min on 32 vCPUs (AMD EPYC).", "Our DFT code, r²SCAN single point with band energies (20 atoms, 48 k-points, bands at 4 k-points): 16 s on 4 vCPUs (AMD EPYC).", "Our DFT code, r²SCAN DFPT Γ-point phonons, permittivity and Born charges with their ground state (20 atoms, 56 k-points, further k-points of its own for the field's response): 2.0 min on 16 vCPUs (AMD EPYC).", "pydefect, finite-size charge corrections, 276 runs: 2 to 4 s each on 4 vCPUs (AMD EPYC), summing to 12 min.", "Its runs, timed or not, include those on the perfect crystal, and any on an element, but not those behind its hull of competing phases."]}}